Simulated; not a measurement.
{"formula": "AgGaSe2", "space_group": "I-42d", "property": "self-trapping of a carrier as a small polaron", "of": {"carrier": "electron"}, "method": {"name": "r²SCAN supercell at one k-point, searched from several distortions in PBEsol, with the carrier's self-interaction avoided by taking its energy from an orbital of the distorted, neutral cell and its forces from a run with a twentieth of it", "program": "VASP 6.6.1, with our DFT code for the permittivities", "known_error": "In 34 cases in oxides and halides, of which only three were free holes, it agreed with measurement on whether a carrier traps itself."}, "notes": ["A starting distortion around a single atom was calculated for Ga and Ag, and for no other element.", "The remaining notes are on the crystal's structure and ground state.", "r²SCAN puts Cu's and Ag's filled d levels too high, so such a compound's gap is typically 0.6 to 1.1 eV too narrow, and can close."], "structure": {"cell": {"a": 6.016, "c": 10.995}, "sites": [["Ag", "4a", 0, 0, 0], ["Ga", "4b", 0, 0, 0.5], ["Se", "8d", 0.2823, 0.25, 0.125]], "relaxed_in": "r²SCAN", "starting_structure": "a measured one from the Crystallography Open Database"}, "values": {"trapping_energy_eV": 0.0}, "ground_state": {"method": "r²SCAN", "program": "our DFT code", "energy_above_hull_meV_per_atom": 0, "magnetic_order": "none"}, "notes_on_the_results": {"notes": ["The supercell has 48 atoms, and its images lie 11.0 Å apart. In that cell, at one mean-value k-point, away from Γ, VASP relaxed three starting distortions with PBEsol, in which none bound the electron, and then the likeliest of them with r²SCAN. In r²SCAN, at that k-point, the undistorted cell's lowest empty orbital is 52% on Se, 31% on Ga and 17% on Ag, counting only what lies within spheres about the atoms, which would miss much of it if it is s-like.", "No self-trapped electron was found. From the likeliest starting structure it spread too far to count as localised in both functionals, even when the forces that it exerts on the atoms were artificially increased. So the trapping energy is given as 0. A large polaron, wider than the cell, isn't ruled out."]}, "run_times": {"this_property": ["Our DFT code, r²SCAN single point (8 atoms, 75 k-points): 5 s on 4 vCPUs (Intel Xeon 6975P-C).", "Our DFT code, r²SCAN DFPT Γ-point phonons, permittivity and Born charges with their ground state (8 atoms, 5×5×5 k-mesh, 5×5×5 k-mesh for the density and further k-points of its own for the field's response): 45 s on 16 vCPUs (AMD EPYC).", "pydefect, finite-size charge corrections: 2 s on 4 vCPUs (AMD EPYC)."]}}